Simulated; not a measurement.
{"formula": "ScPd3Au3", "space_group": "R-3", "property": "band gap", "method": {"name": "HSE06, without phonons or spin–orbit coupling", "program": "dft", "known_error": "In our tests HSE06 closed several narrow gaps, of up to 0.3 eV, and an optical one of 0.75 eV. A zero can also be false where the real crystal has a lower symmetry."}, "values": {"band_gap_eV": 0.0, "band_gap_with_spin_orbit_eV": null}, "structure": {"cell": {"a": 7.544, "c": 14.144}, "sites": [["Sc", "6c", 0, 0, 0.237], ["Pd", "18f", 0.0466, 0.2391, 0.9182], ["Au", "18f", 0.0433, 0.2416, 0.4165]], "relaxed_in": "r²SCAN", "starting_structure": "a calculated one from the Alexandria database"}, "ground_state": {"method": "r²SCAN", "program": "dft", "energy_above_hull_meV_per_atom": 60, "band_gap_eV": 0.0, "band_gap_with_spin_orbit_eV": 0.0, "magnetic_order": "none"}, "notes_on_the_results": {"notes": ["HSE06 with spin–orbit coupling wasn't run, since so plain a metal would have no gap with it either."]}, "run_times": {"this_property": ["HSE06 single point with band energies (14 atoms, 81 k-points, bands at 13 k-points): 1.9 min on 16 vCPUs (Intel Xeon)."]}}